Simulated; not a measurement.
{"material": "amorphous SiO₂/largely crystalline HfO₂ with an oxide layer of 75% Tc and 25% Na", "family": "dipole layers between amorphous silica and largely crystalline hafnia", "design": {"dopant": "Na", "codopant": "Tc", "share": 75}, "added_cations_1e14_per_cm2": {"Na": 1.81, "Tc": 5.44}, "method": "Learned potentials made this structure. NEP89 quenched the two films, and PET-MAD relaxed them, and then, with every mass set to 25 u, melted the middle of the stack at 5000 K, held it at 3200 K for 4.5 ps, cooled it to 1400 K in 9 ps and then to 100 K, and relaxed it. r²SCAN at 500 eV (PAW, Γ point, dipole correction) then relaxed it for up to 12 steps, towards 0.12 eV/Å. Atoms tagged 0 stayed where the potentials put them, and those tagged 2 moved as one body. The undoped stacks' and crystalline oxides' values were calculated beforehand in the DFT code, with the same PAW files. A threshold shift is the vacuum step of a blank, which is the same stack with a layer of HfO₂, less this stack's. In trials with Tc alone, no chain of bonds joined the silica to the hafnia in 8 of 11 cells. The shift of such a cell is that of two separate faces with the oxide between them, and not of a bonded gate stack.", "check_against_measurements": "This method missed its check: for six elements, differences between mean shifts were 0.32 V off, where 0.25 was allowed and predicting no change gives 0.44. That supports a large change's direction, and not its size. The other quantities are unchecked. No measured shift was compared for Na. No measured shift was compared for Tc.", "limits": "There is no silicon channel, gate metal or fixed charge, and the layer was put at the interface by hand. The potentials have no explicit long-range electrostatics. PET-MAD's energies favour large dipoles more than r²SCAN's do, so it probably exaggerates differences between layers. The slab's free faces can set its gap. The melt's height is fixed by an assumed volume for each oxide, which the added thickness mostly repeats.", "note": "This is one small glass. Its step scatters from glass to glass by 0.6 to 1.2 V, depending on the layer, so only the mean of many is a prediction. A state's shares are as the DFT code divides it among the atoms, and another division would give other shares.", "zero_of_the_shifts": "The blank only adds HfO₂ to HfO₂, which should shift nothing, yet its vacuum step lies 0.26 ± 0.05 V from that of the stack with no layer, for an unknown cause. So the zero of these shifts is unsure by about that much, and those from the blank were mostly more negative than the measured ones.", "left_out_of_the_mean_because": "the gap was under 0.2 eV", "r2SCAN": {"vacuum_step_hafnia_less_silica_eV": -3.232, "slab_gap_eV": 0.069, "highest_filled_state_shares": {"Si": 0.03, "O": 0.96, "Hf": 0.0, "Tc": 0.01, "Na": 0.0}, "lowest_empty_state_shares": {"Si": 0.0, "O": 0.48, "Hf": 0.02, "Tc": 0.5, "Na": 0.0}, "threshold_shift_V": 1.814, "largest_force_left_eV_per_angstrom": 0.465, "dopants": {"Na": {"effective_coordination_number": 3.95, "oxygen_bond_angstrom": 2.294, "share_of_its_oxygens_on_Si": 0.22, "share_of_its_oxygens_on_Hf": 0.44}, "Tc": {"effective_coordination_number": 3.81, "oxygen_bond_angstrom": 1.718, "share_of_its_oxygens_on_Si": 0.04, "share_of_its_oxygens_on_Hf": 0.33}}, "Si_O_Si_bridges": 47, "oxygens_on_one_Si": 2, "O_O_bonds": 0}, "structure_from_the_learned_potentials": {"cell_angstrom": [10.5, 10.5, 31.0], "elements": "Si O O Si Si Si Si O O Si Si O Si O O O O O O Si O O Si O O O O Si O Si O Si O O O O O O Si O O O Si O Si O Si Si O Si O Si Si O O Si O O O O O O O Si O Si O O O O O O O O O Hf Hf Hf O O O Hf O Hf O Hf O Hf Hf Hf O O O Hf O O Hf Hf O O Hf Hf O O O Hf O O Hf O O Hf O O O O O Hf Hf O O Hf O O Hf O O Hf Hf O O O O O O O O O O O Hf O O O O Tc O O O O Tc O O O O Tc O Na Tc O O O O Tc O O O O Tc O Na O O O", "tags": "000110000011010101110110011001011111011101001111100011011110010010101010121212222212222122112112112121211122111211212122112212222111211211211122111111111111111111111111111111", "positions_angstrom": [[0.76, 0.581, 5.752], [4.452, 4.374, 7.918], [8.65, 3.185, 6.641], [3.737, 3.465, 12.061], [10.171, 3.674, 10.188], [4.683, 7.5, 6.451], [5.706, 1.906, 5.844], [0.191, 9.733, 6.458], [2.17, 0.05, 5.099], [8.631, 1.666, 6.052], [6.17, 6.875, 10.372], [4.562, 7.036, 10.173], [9.533, 9.768, 7.601], [1.135, 0.846, 14.193], [4.379, 6.017, 5.838], [10.356, 3.71, 13.415], [1.183, 1.844, 6.677], [0.151, 2.106, 10.082], [8.943, 3.801, 11.231], [7.518, 1.534, 11.516], [5.341, 3.475, 5.579], [5.788, 10.153, 9.177], [6.441, 4.246, 12.147], [3.704, 10.429, 7.354], [3.813, 7.754, 7.807], [4.375, 9.792, 11.299], [0.838, 4.473, 10.993], [9.352, 4.511, 7.244], [2.787, 3.875, 5.941], [1.035, 4.558, 12.631], [4.206, 8.718, 5.461], [8.904, 3.405, 12.819], [10.345, 10.219, 8.879], [7.573, 4.199, 13.326], [8.508, 1.822, 12.788], [6.594, 0.264, 11.786], [7.197, 1.58, 5.301], [6.613, 8.302, 11.006], [3.205, 4.388, 9.031], [6.523, 5.611, 11.292], [8.646, 0.603, 7.294], [3.691, 3.964, 10.507], [1.56, 3.396, 6.888], [2.054, 3.38, 8.433], [3.222, 7.341, 9.283], [9.162, 0.15, 15.592], [1.361, 9.264, 11.199], [3.582, 0.689, 11.075], [2.146, 8.38, 9.97], [7.62, 7.162, 7.6], [9.89, 1.242, 5.058], [4.726, 0.668, 8.384], [5.904, 9.722, 10.772], [3.914, 1.859, 12.12], [8.622, 8.436, 7.597], [9.952, 0.63, 10.156], [7.041, 6.717, 9.027], [3.872, 1.307, 9.588], [4.965, 4.203, 12.803], [9.582, 4.357, 8.841], [0.354, 4.46, 6.609], [1.48, 2.948, 17.475], [4.675, 0.869, 5.124], [4.265, 4.461, 6.293], [8.384, 1.04, 10.232], [3.661, 10.243, 5.729], [2.544, 5.876, 9.074], [8.454, 5.859, 7.016], [9.364, 8.842, 13.424], [5.608, 1.663, 7.461], [6.561, 2.845, 11.278], [6.298, 7.531, 6.713], [5.089, 5.028, 22.294], [6.642, 1.464, 25.939], [3.278, 9.646, 14.547], [5.204, 1.462, 24.414], [1.944, 9.842, 21.859], [10.46, 4.958, 24.409], [6.317, 10.211, 24.127], [9.087, 4.957, 25.878], [3.791, 6.718, 23.934], [10.454, 1.462, 24.411], [3.347, 1.356, 18.772], [5.202, 8.464, 24.419], [3.789, 10.216, 23.931], [7.79, 10.211, 25.511], [9.049, 3.202, 23.926], [3.788, 6.531, 21.908], [7.792, 6.71, 25.512], [7.793, 3.207, 25.509], [6.532, 4.692, 18.224], [7.884, 8.195, 15.584], [3.831, 8.468, 25.891], [4.593, 1.156, 20.74], [7.23, 4.651, 21.017], [9.043, 6.712, 23.927], [2.485, 9.771, 18.603], [8.591, 8.471, 19.758], [1.39, 8.463, 25.939], [8.492, 1.667, 21.935], [2.54, 6.712, 25.516], [8.692, 3.668, 21.784], [6.326, 3.211, 24.118], [6.077, 10.259, 20.325], [9.805, 6.984, 20.195], [2.261, 3.064, 22.162], [1.076, 3.21, 24.118], [6.648, 4.958, 25.939], [7.387, 10.498, 21.905], [8.282, 2.511, 17.668], [2.225, 5.15, 22.037], [2.542, 3.21, 25.513], [5.954, 2.442, 19.461], [2.338, 7.817, 21.275], [1.069, 6.712, 24.125], [6.884, 7.746, 19.229], [1.067, 10.213, 24.125], [0.634, 6.646, 21.556], [2.538, 10.213, 25.515], [9.083, 8.462, 25.882], [4.622, 6.332, 20.051], [5.195, 8.421, 19.914], [3.833, 1.463, 25.888], [3.798, 3.209, 23.93], [5.418, 4.498, 20.271], [6.318, 6.713, 24.128], [1.396, 4.96, 25.939], [10.454, 8.463, 24.411], [5.209, 4.96, 24.415], [8.745, 10.472, 20.172], [9.503, 3.16, 20.101], [0.544, 1.628, 22.3], [9.039, 10.213, 23.925], [4.088, 8.741, 18.283], [5.723, 1.324, 22.334], [6.643, 8.461, 25.942], [0.307, 8.548, 22.351], [5.046, 8.145, 22.101], [1.39, 1.466, 25.94], [9.178, 9.059, 17.86], [10.093, 1.358, 20.533], [2.981, 1.181, 22.04], [3.836, 4.961, 25.884], [9.083, 1.457, 25.884], [3.928, 3.179, 20.839], [6.701, 2.997, 17.897], [2.084, 0.218, 11.245], [2.166, 6.076, 16.802], [1.226, 8.184, 18.392], [1.486, 5.569, 19.456], [2.422, 0.473, 15.187], [1.079, 10.4, 20.135], [1.488, 2.815, 20.195], [9.489, 7.036, 11.357], [0.248, 8.278, 15.647], [9.249, 9.041, 16.074], [10.033, 6.017, 17.48], [2.442, 7.477, 14.293], [2.558, 2.978, 18.748], [10.164, 4.962, 22.314], [5.807, 2.542, 16.548], [1.865, 0.049, 16.865], [2.438, 3.83, 12.923], [1.058, 6.457, 18.012], [3.545, 9.87, 20.482], [7.892, 8.631, 21.69], [1.325, 8.352, 12.509], [3.781, 4.132, 18.431], [10.029, 7.365, 12.917], [9.223, 6.297, 13.946], [7.327, 6.634, 22.147], [10.351, 9.959, 11.203], [3.442, 1.809, 15.297], [1.109, 6.051, 13.182]]}, "structure_after_r2SCAN": {"cell_angstrom": [10.5, 10.5, 31.0], "elements": "Si O O Si Si Si Si O O Si Si O Si O O O O O O Si O O Si O O O O Si O Si O Si O O O O O O Si O O O Si O Si O Si Si O Si O Si Si O O Si O O O O O O O Si O Si O O O O O O O O O Hf Hf Hf O O O Hf O Hf O Hf O Hf Hf Hf O O O Hf O O Hf Hf O O Hf Hf O O O Hf O O Hf O O Hf O O O O O Hf Hf O O Hf O O Hf O O Hf Hf O O O O O O O O O O O Hf O O O O Tc O O O O Tc O O O O Tc O Na Tc O O O O Tc O O O O Tc O Na O O O", "tags": "000110000011010101110110011001011111011101001111100011011110010010101010121212222212222122112112112121211122111211212122112212222111211211211122111111111111111111111111111111", "positions_angstrom": [[0.76, 0.581, 5.752], [4.452, 4.374, 7.918], [8.65, 3.185, 6.641], [3.716, 3.483, 12.049], [10.163, 3.665, 10.182], [4.683, 7.5, 6.451], [5.706, 1.906, 5.844], [0.191, 9.733, 6.458], [2.17, 0.05, 5.099], [8.631, 1.666, 6.052], [6.143, 6.904, 10.365], [4.533, 7.047, 10.177], [9.533, 9.768, 7.601], [2.112, 0.799, 14.234], [4.379, 6.017, 5.838], [10.319, 3.836, 13.419], [1.183, 1.844, 6.677], [0.128, 2.094, 10.094], [8.93, 3.799, 11.216], [7.501, 1.54, 11.577], [5.341, 3.475, 5.579], [5.778, 10.173, 9.213], [6.415, 4.277, 12.14], [3.704, 10.429, 7.354], [3.813, 7.754, 7.807], [4.344, 9.841, 11.32], [0.816, 4.491, 10.988], [9.352, 4.511, 7.244], [2.787, 3.875, 5.941], [1.036, 4.596, 12.612], [4.206, 8.718, 5.461], [8.884, 3.47, 12.81], [10.314, 10.201, 8.907], [7.578, 4.316, 13.292], [8.478, 1.889, 12.848], [6.573, 0.272, 11.859], [7.197, 1.58, 5.301], [6.56, 8.318, 11.041], [3.202, 4.394, 9.017], [6.479, 5.624, 11.267], [8.646, 0.603, 7.294], [3.68, 3.992, 10.504], [1.56, 3.396, 6.888], [2.054, 3.38, 8.433], [3.206, 7.337, 9.264], [10.114, 0.485, 15.777], [1.374, 9.272, 11.178], [3.55, 0.73, 11.036], [2.127, 8.371, 9.954], [7.62, 7.162, 7.6], [9.89, 1.242, 5.058], [4.726, 0.668, 8.384], [5.882, 9.755, 10.81], [3.885, 1.879, 12.1], [8.622, 8.436, 7.597], [9.939, 0.608, 10.192], [7.042, 6.755, 9.04], [3.874, 1.347, 9.564], [4.941, 4.224, 12.805], [9.582, 4.357, 8.841], [0.354, 4.46, 6.609], [2.692, 3.286, 17.416], [4.675, 0.869, 5.124], [4.265, 4.461, 6.293], [8.375, 1.017, 10.312], [3.661, 10.243, 5.729], [2.528, 5.876, 9.056], [8.454, 5.859, 7.016], [9.854, 9.04, 13.897], [5.608, 1.663, 7.461], [6.55, 2.854, 11.317], [6.298, 7.531, 6.713], [5.986, 5.433, 22.375], [7.545, 1.845, 26.02], [3.985, 9.324, 14.726], [6.107, 1.844, 24.494], [2.886, 10.273, 21.925], [11.362, 5.339, 24.49], [7.219, 10.593, 24.207], [9.99, 5.338, 25.958], [4.693, 7.099, 24.015], [11.357, 1.843, 24.491], [4.304, 1.784, 18.89], [6.105, 8.845, 24.5], [4.691, 10.597, 24.012], [8.692, 10.592, 25.592], [9.952, 3.584, 24.007], [4.763, 7.006, 21.967], [8.695, 7.092, 25.592], [8.696, 3.589, 25.59], [7.585, 5.063, 18.393], [8.776, 8.55, 16.164], [4.734, 8.849, 25.972], [5.526, 1.545, 20.825], [8.175, 5.055, 21.166], [9.945, 7.094, 24.008], [3.456, 10.072, 18.675], [9.68, 8.827, 19.792], [2.293, 8.844, 26.019], [9.418, 2.039, 21.98], [3.442, 7.094, 25.597], [9.645, 4.032, 21.843], [7.228, 3.592, 24.199], [7.027, 10.694, 20.384], [10.953, 7.342, 20.247], [3.156, 3.492, 22.184], [1.979, 3.591, 24.199], [7.551, 5.34, 26.02], [8.333, 10.851, 21.953], [9.228, 2.816, 17.756], [3.158, 5.591, 22.004], [3.444, 3.592, 25.593], [6.944, 2.813, 19.608], [3.251, 8.226, 21.398], [1.972, 7.094, 24.206], [7.96, 8.235, 19.161], [1.97, 10.595, 24.206], [1.56, 7.083, 21.781], [3.44, 10.595, 25.596], [9.986, 8.844, 25.962], [5.659, 6.785, 20.142], [6.279, 8.848, 19.904], [4.735, 1.844, 25.968], [4.7, 3.59, 24.011], [6.373, 4.908, 20.378], [7.22, 7.095, 24.209], [2.299, 5.341, 26.019], [11.356, 8.844, 24.492], [6.111, 5.341, 24.495], [9.695, 10.824, 20.253], [10.424, 3.543, 20.152], [1.448, 2.018, 22.352], [9.942, 10.594, 24.005], [5.182, 9.264, 18.343], [6.648, 1.686, 22.427], [7.546, 8.843, 26.022], [1.21, 8.982, 22.455], [6.005, 8.578, 22.239], [2.293, 1.847, 26.021], [10.5, 9.468, 18.044], [11.026, 1.73, 20.556], [3.896, 1.611, 22.11], [4.739, 5.343, 25.964], [9.985, 1.838, 25.965], [4.838, 3.598, 20.896], [7.676, 3.367, 18.03], [2.047, 0.251, 11.138], [3.036, 6.347, 16.387], [2.511, 8.287, 18.418], [2.662, 5.503, 18.979], [3.424, 0.372, 15.173], [2.029, 10.761, 20.189], [2.432, 3.169, 20.201], [9.366, 7.214, 11.867], [1.173, 8.537, 15.741], [10.228, 9.376, 16.247], [11.032, 6.374, 17.466], [2.955, 7.384, 13.907], [3.589, 3.428, 18.809], [11.119, 5.314, 22.411], [6.738, 2.945, 16.718], [2.944, 0.368, 16.946], [2.415, 3.828, 12.92], [2.144, 6.664, 17.769], [4.502, 10.24, 20.587], [8.825, 8.978, 21.698], [1.475, 8.402, 12.52], [4.948, 4.445, 18.495], [10.254, 7.496, 13.252], [9.597, 6.509, 14.45], [8.254, 7.024, 22.263], [10.342, 9.919, 11.24], [4.649, 1.501, 14.982], [1.215, 6.092, 13.148]]}, "run_times": ["melt and quench of 2 cells with the learned potential PET-MAD, 64 runs (174 atoms): 2,402 to 5,936 s each on 4 vCPUs (AMD EPYC, Intel Xeon).", "r²SCAN relaxation, 128 runs (174 atoms): 200 to 1,229 s each on 16 vCPUs (AMD EPYC, Intel Xeon).", "HSE06 single point, 3 runs (174 atoms): 1,116 to 1,695 s each on 16 vCPUs (Intel Xeon)."]}